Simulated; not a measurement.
{"molecule": "CoO", "what": "The cross section and rate for the ionisation of cobalt monoxide by electrons, with its polarisability, in the gas", "formula": "CoO", "about": "Each species is calculated as one molecule in vacuum, in its lowest form found. Molecules are chosen to fill series, and some have never been made.", "series": ["The ions of MO, in the gas", "The ions of Co(O)Hₙ, in the gas", "The ions of CoOFₙ, in the gas", "The ions of CoOClₙ, in the gas", "The ions of CoOBrₙ, in the gas", "The ions of CoOIₙ, in the gas", "The ions of CoO(OH)ₙ, in the gas"], "method": {"structure": "The lowest form found of the neutral, a quartet, from starts that the learned potential OrbMol-v2 proposed. It was relaxed in ωB97X-D3(BJ), in PySCF.", "cross_section": "The binary-encounter-Bethe (BEB) model of Kim and Rudd (Phys. Rev. A 50, 3954), a formula with no fitted constant, on the binding and kinetic energies of Hartree–Fock orbitals from PySCF 2.15.1. Those are in def2-TZVP. The level with the largest share (68%) of the orbital that ωB97X-D3(BJ)'s ion lacks is moved to ωB97M-V's vertical ionisation energy, as is any that lies above that, and the others keep Hartree–Fock's energies, which are often too deep. The rates depend strongly on those levels, so they're rougher than the peak. It's the total over all the ions that a collision gives, but leaves out excitation followed by autoionisation. Orbitals of like energies are listed together. Atoms beyond Ne have that basis uncontracted, and SBKJC core potentials, after Huo and Kim (Chem. Phys. Lett. 319, 576). Ionisation from those cores is left out.", "on_G₀W₀'s_levels": "The same sum, on ωB97X-D3(BJ)'s orbitals in that basis, with their binding energies from PySCF's G₀W₀ (density-fitted, by analytic continuation), and with no level moved. Each estimates a band of the photoelectron spectrum, without spin–orbit coupling, though beyond about 20 eV a real band often breaks up into satellites. Levels that DFT puts deeper than 40 eV only keep DFT's energies, and are marked so. A level's make-up is Löwdin's, in the free atoms' orbitals. Each spin has levels of its own, which only roughly stand for the ion's multiplets.", "dipole_and_polarisability": "ωB97M-V without its VV10 term, in PySCF, with all electrons in x2c-TZVPPall and diffuse functions. The polarisability is the electronic part alone, from the dipole in small static fields."}, "checks_against_measurements": ["On 1 measured peak cross section of a transition metal's compound, BEB on Hartree–Fock's levels is off by 0.30 Å² (2.0%), but that is too few to judge. BEB on G₀W₀'s levels is off by 9.7%.", "The rates, and the cross sections away from the peak, aren't checked.", "On 23 measured first photoelectron bands of transition metals' compounds (mostly closed shells), G₀W₀ is off by a mean of 0.25 eV (2.6%) and at most 0.7 eV, which passes the limit of 5% that was set beforehand. Their deeper levels aren't checked.", "On 16 measured polarisabilities (of hydrides, halides, three metallocenes and OsO4), ωB97M-V is off by a mean of 0.31 Å³ (3.6%), which passes the limit of 6% that was set beforehand, as do its trends. It had no case like this one, so this counts as unchecked."], "doubts": ["Some of these results are doubtful; see the notes after them."], "vertical_ionisation_energy_eV": {"ωB97M-V": 8.7, "PBE0-D3(BJ)": 8.59, "r²SCAN-D4": 8.66, "B2GP-PLYP-D3(BJ)": 8.07, "CCSD(T)": 8.69}, "Hartree–Fock_orbitals_[binding_eV,kinetic_eV,electrons]": [[9.2, 56.5, 1, "moved to the ionisation energy"], [9.7, 53.4, 1], [10.4, 57.7, 2], [10.9, 68.5, 2], [15.3, 171.0, 1], [16.2, 213.0, 1], [18.9, 202.6, 1], [19.2, 225.0, 1], [20.8, 222.4, 3], [30.7, 81.6, 1], [31.6, 84.1, 1], [78.3, 113.8, 3], [88.4, 116.5, 3], [122.4, 60.2, 1], [130.9, 61.1, 1], [557.0, 794.7, 2]], "BEB_cross_section_Å²": {"10 eV": 0.0974, "12 eV": 0.531, "15 eV": 1.29, "20 eV": 2.33, "30 eV": 3.74, "50 eV": 4.99, "70 eV": 5.36, "100 eV": 5.39, "200 eV": 4.67, "500 eV": 3.04, "1000 eV": 1.94}, "its_peak": {"eV": 86, "Å²": 5.41}, "BEB_rate_coefficient_for_Maxwellian_electrons_m³_per_s": {"kT = 2 eV": {"value": 2.4e-16, "with_the_methods'_highest_and_lowest_ionisation_energies": [2.4e-16, 2.9e-16]}, "kT = 3 eV": {"value": 1.7e-15, "with_the_methods'_highest_and_lowest_ionisation_energies": [1.7e-15, 1.9e-15]}, "kT = 5 eV": {"value": 9.1e-15, "with_the_methods'_highest_and_lowest_ionisation_energies": [9.1e-15, 9.8e-15]}, "kT = 10 eV": {"value": 4.1e-14, "with_the_methods'_highest_and_lowest_ionisation_energies": [4.1e-14, 4.2e-14]}}, "on_G₀W₀'s_levels": {"G₀W₀_levels_[binding_eV,kinetic_eV,electrons,make-up]": [[8.4, 76.4, 1, "50% Co 4s, 27% Co 3d"], [9.7, 96.1, 1, "47% O 2p, 26% Co 3d"], [10.3, 107.0, 2, "79% O 2p"], [10.5, 94.7, 2, "62% O 2p, 36% Co 3d"], [10.6, 210.8, 1, "100% Co 3d"], [11.9, 124.1, 1, "52% O 2p, 42% Co 3d"], [12.4, 219.6, 1, "100% Co 3d"], [13.3, 223.3, 1, "100% Co 3d"], [13.6, 156.4, 1, "60% Co 3d, 34% O 2p"], [13.7, 179.1, 2, "80% Co 3d, 20% O 2p"], [26.0, 83.3, 1, "89% O 2s"], [27.7, 85.7, 1, "90% O 2s"], [68.2, 113.6, 3, "100% Co 3p", "DFT's"], [72.1, 115.2, 3, "100% Co 3p", "DFT's"], [106.4, 59.9, 1, "99% Co 3s", "DFT's"], [110.0, 60.5, 1, "99% Co 3s", "DFT's"], [522.3, 794.0, 2, "100% O 1s", "DFT's"]], "BEB_cross_section_Å²": {"10 eV": 0.0992, "12 eV": 0.47, "15 eV": 1.21, "20 eV": 2.32, "30 eV": 3.79, "50 eV": 5.19, "70 eV": 5.7, "100 eV": 5.91, "200 eV": 5.36, "500 eV": 3.62, "1000 eV": 2.34}, "its_peak": {"eV": 102, "Å²": 5.91}, "BEB_rate_coefficient_for_Maxwellian_electrons_m³_per_s": {"kT = 2 eV": 2.3e-16, "kT = 3 eV": 1.6e-15, "kT = 5 eV": 8.9e-15, "kT = 10 eV": 4.1e-14}, "agreement": "Its first level, at 8.36 eV, is 4% below ωB97M-V's vertical ionisation energy. Its peak is 9% above that on Hartree–Fock's levels, and its rate at kT = 3 eV is 4% below theirs."}, "in_ωB97M-V": {"dipole_moment_D": 5.15, "mean_polarisability_Å³": 6.81}, "atoms_in_ωB97X-D3(BJ)_Å": "Co 0.000 0.000 0.000; O -1.357 0.512 0.702", "notes_on_the_results": {"doubts": ["In the reference determinant of B2GP-PLYP-D3(BJ), CoO is a mixture of spins (⟨S²⟩ is 4.24, against 3.75 for a pure quartet), which makes B2GP-PLYP-D3(BJ) less sure."]}, "run_times": ["ωB97X-D3(BJ) relaxations of a neutral species, with its vibrations, and its single points in four functionals and with spin–orbit coupling, and its ions at that structure, its Hartree–Fock orbitals and its dipole in small fields, in PySCF (2 atoms): 240 s on 4 vCPUs (AMD EPYC).", "ωB97X-D3(BJ) single points of a neutral and its cation, with the neutral's Hartree–Fock orbitals and G0W0 levels, in PySCF (2 atoms): 64 s on 4 vCPUs (AMD EPYC)."]}